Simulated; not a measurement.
{"formula": "WCo3", "space_group": "I4/mmm", "property": "relaxed structure and formation energy", "method": {"name": "r²SCAN", "program": "dft", "known_error": "On magnetic metals in our tests, it missed measured formation enthalpies by 0.08 eV per atom and volumes by 2% on average. Its competing phases and elements may have used one too. Put on one zero, their energies agreed within 0.13 meV per atom in nine of ten, but about one magnetic run in fifty ended in another state."}, "notes": ["A learned potential took the relaxation's first steps, and DFT finished it. No distortion of lower symmetry was looked for, except any that an order of spins or orbitals brings, so the crystal may be unstable against one.", "The values with spin–orbit coupling rest on a further run, with no atom moved and the spins started along c. All the others leave it out.", "The hull is built from a list of measured and predicted phases of these elements, in the same method. Most of those were relaxed by a learned potential and then loosely by DFT, which in a few left the potential's cell as it was.", "In our tests the cohesive energies of 22 transition metals missed by 0.4 eV per atom on average, and a compound carries its elements' errors in proportion.", "The states at the Fermi level are averaged over about 0.1 eV.", "A label such as Co1 counts that element's sites, in the structure's order.", "The formation energy is relative to bcc W and ferromagnetic fcc Co (lower in r²SCAN than its usual form).", "r²SCAN puts the magnetic metals Cr, Fe and Co too low in energy beside many of their compounds, so one that has been made can seem unstable, most of all where that element is among its competing phases. In our tests, the formation energies of CoSb, Co₂P, Zr₂Co, HfCo₂, FeGe, FeSi and Cr₃Si lay about 0.1 to 0.2 eV per atom above measured ones, but those of Pt's alloys with Cr or Fe (CrPt₃, FePt, FePt₃ and Fe₃Pt) lay about as far below.", "r²SCAN can give a metal moments that are too large, or that the real one lacks, and can choose the wrong order."], "values": {"formation_energy_eV_per_atom": 0.137, "energy_above_hull_meV_per_atom": 137, "cohesive_energy_eV_per_atom": 5.4, "band_gap_eV": 0.0, "states_at_fermi_level_per_eV_per_atom": 0.57, "unenhanced_sommerfeld_coefficient_mJ_per_K2_per_mol_of_atoms": 1.34, "density_g_per_cm3": 13.01, "volume_Å3_per_atom": 11.51, "magnetic_order": "ferromagnetic", "kind_of_order_is_decided_in_this_method": true, "net_moment_μB_per_formula_unit": 2.17, "formation_energy_with_spin_orbit_eV_per_atom": 0.142, "band_gap_with_spin_orbit_eV": 0.0, "states_at_fermi_level_with_spin_orbit_per_eV_per_atom": 0.58, "dimensions_of_bonding": 3, "is_polar": false, "nearest_neighbours_Å": {"Co–Co": 2.53, "W–Co": 2.53}, "neighbours": {"W": "12 Co (8 at 2.53 and 4 at 2.55 Å) [cuboctahedron]", "Co1": "8 Co at 2.53 Å and 4 W at 2.55 Å [cuboctahedron]", "Co2": "4 W at 2.53 Å and 8 Co (4 at 2.53 and 4 at 2.55 Å) [cuboctahedron]"}, "shortest_distances_of_other_pairs_Å": {"W–W": 3.6}, "lowest_mixture_of_other_formulas": [{"formula": "Co", "share_of_atoms": 0.75}, {"formula": "W", "share_of_atoms": 0.25}], "energy_above_that_mixture_meV_per_atom": 137}, "measured": ["Measured on Co3W (P63/mmc): volume 11.69 Å³/atom (diffraction)."], "structure": {"cell": {"a": 3.602, "c": 7.093}, "sites": [["W", "2a", 0, 0, 0], ["Co", "2b", 0, 0, 0.5], ["Co", "4d", 0, 0.5, 0.25]], "relaxed_in": "r²SCAN", "before_relaxation": {"source": "a calculated one from the Open Quantum Materials Database", "space_group": "I4/mmm", "cell": {"a": 3.596, "c": 7.194}, "sites": [["W", "2a", 0, 0, 0], ["Co", "2b", 0, 0, 0.5], ["Co", "4d", 0, 0.5, 0.25]]}}, "notes_on_the_results": {"notes": ["Another structure of this formula, a measured one (COD 1524836) in space group P6_3/mmc, lies 49 meV per atom below the crystal. That structure has a formation energy of 0.088 eV per atom and 11.5 Å³ per atom, and is listed with 8 atoms in its primitive cell. On its own mesh of k-points, that structure's gap is zero in r²SCAN."]}, "run_times": {"relaxation_and_ground_state": ["The learned potential PET-OMat, first guess at the structure, which DFT may not use (4 atoms): 10 s on 4 vCPUs (AMD EPYC).", "r²SCAN single point, 7 runs: from 6 s (4 atoms, 200 k-points, spin-polarised) to 42 s (8 atoms, 512 k-points, spin-polarised, light settings) on 4 vCPUs (AMD EPYC), summing to 1.9 min.", "r²SCAN single point, 5 runs (spin-polarised): from 8 s (8 atoms, 512 k-points, light settings) to 70 s (16 atoms, 1,200 k-points) on 16 vCPUs (AMD EPYC), summing to 3.1 min.", "r²SCAN relaxation (4 atoms, 864 k-points, spin-polarised, 6 steps): 13 s on 4 vCPUs (AMD EPYC).", "r²SCAN relaxation, 4 runs (spin-polarised): from 18 s (4 atoms, 4,800 k-points, 5 steps) to 34 s (8 atoms, 400 k-points, 9 steps) on 16 vCPUs (AMD EPYC), summing to 1.9 min.", "r²SCAN single point, 2 runs (4 atoms, 972 k-points, spin-polarised, light settings): 30 s to 2.2 min each on 4 vCPUs (AMD EPYC).", "r²SCAN single point, 2 runs (spin-polarised, light settings): 75 s (16 atoms, 256 k-points) and 2.1 min (8 atoms, 512 k-points) on 16 vCPUs (AMD EPYC).", "r²SCAN single point with band energies (4 atoms, 4,800 k-points, bands at 392 k-points, spin-polarised): 12 s on 16 vCPUs (AMD EPYC).", "r²SCAN single point with density of states (4 atoms, 3,456 k-points, spin-polarised): 9 s on 16 vCPUs (AMD EPYC).", "r²SCAN+SOC single point with density of states (4 atoms, 3,456 k-points): 98 s on 16 vCPUs (AMD EPYC).", "Together these used 3.1 vCPU-hours."]}}